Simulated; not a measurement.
{"formula": "Zr2V3Mo", "space_group": "R-3m", "property": "magnetic ordering temperature, exchange couplings and magnons", "method": {"name": "r²SCAN linear response, with a classical Monte Carlo", "program": "The DFT code and UppASD 6.0.2"}, "notes": ["The spins are turned slightly, with all the electrons free to relax, and the energy is mapped on E = −Σ J e·e over pairs of unit vectors, so a positive J favours parallel spins.", "The model leaves out anisotropy, which can hold a collinear order against a small gain.", "The Curie–Weiss temperature is much rougher than an ordering temperature, and can have the wrong sign where couplings compete.", "A coupling's neighbours are the number of such pairs that an atom of its first site has, on average."], "caution": "Some of these results are doubtful; see the notes after them.", "values": {"curie_temperature_K": null, "mean_field_temperature_K": null, "curie_weiss_temperature_K": 12, "model_keeps_the_order": false, "magnon_bandwidth_meV": null, "mean_spins_with_what_they_induce_μB": {"V": 0.75}, "chief_couplings": [{"pair": "V–V", "distance_Å": 2.68, "neighbours": 2.67, "spins": "opposed", "J_meV": -16.5}, {"pair": "V–V", "distance_Å": 2.68, "neighbours": 1.33, "spins": "parallel", "J_meV": -11.7}, {"pair": "V–V", "distance_Å": 4.37, "neighbours": 2.67, "spins": "opposed", "J_meV": 4.8}, {"pair": "V–V", "distance_Å": 4.37, "neighbours": 1.33, "spins": "parallel", "J_meV": 3.0}, {"pair": "V–V", "distance_Å": 4.65, "neighbours": 2.67, "spins": "opposed", "J_meV": 0.6}, {"pair": "V–V", "distance_Å": 4.65, "neighbours": 1.33, "spins": "parallel", "J_meV": 0.2}, {"pair": "V–V", "distance_Å": 5.13, "neighbours": 6, "spins": "parallel", "J_meV": {"from": 1.4, "to": 6.6}}, {"pair": "V–V", "distance_Å": 5.37, "neighbours": 2, "spins": "parallel", "J_meV": 3.3}, {"pair": "V–V", "distance_Å": 5.37, "neighbours": 4, "spins": "parallel", "J_meV": 1.8}, {"pair": "V–V", "distance_Å": 5.79, "neighbours": 8, "spins": "67% opposed", "J_meV": 0.31}, {"pair": "V–V", "distance_Å": 9.16, "neighbours": 12, "spins": "parallel", "J_meV": {"from": -0.2, "to": 1.4}}]}, "structure": {"cell": {"a": 5.368, "c": 12.264}, "sites": [["Zr", "6c", 0, 0, 0.3743], ["V", "9d", 0.5, 0, 0.5], ["Mo", "3a", 0, 0, 0]], "relaxed_in": "r²SCAN", "starting_structure": "a calculated one from the Alexandria database"}, "ground_state": {"method": "r²SCAN", "program": "dft", "energy_above_hull_meV_per_atom": 15, "magnetic_order": "ferrimagnetic"}, "notes_on_the_results": {"notes": ["In this calculation it is a metal.", "All of one atom's couplings add up to: V +50.3 meV. In such a sum each counts as positive where it favours this order. The model fades them out between 12 and 24 Å, and each sum is of the faded ones, though the chief couplings are given whole. Pairs that the crystal's symmetry relates have different couplings in this order, which no Heisenberg model on a rigid lattice would give. The couplings are therefore averaged, and then add up to: V +47.1 meV. In the model, parallel spins lie 23 meV per spin above this order, with the structure held.", "Cooled in UppASD, the model ends in a spiral or canted state, 2.9 meV per spin below this order. That gain is 10.8% of the cooled state's energy. In that state the V–V pairs at 2.68 Å that are parallel in this order have a mean cosine of −0.50, and the V–V pairs at 2.68 Å that are opposed in this order have a mean cosine of −0.50. That is for the averaged couplings. With those that were calculated, a small turn lowers this order's energy markedly, so a canted state or another order may lie lower.", "In a classical Monte Carlo (UppASD) the cooled state orders at 124 K, against 204 K in mean field. Since that state isn't the collinear order that was calculated, neither of its temperatures is given as a value. Couplings from small turns may not hold so far from the calculated order, so they suggest only that turning some spins would lower it. Moments this small change their size as they turn, which the model leaves out, so the temperatures may be wrong by a factor of two or more. In a ferrimagnet the Curie–Weiss temperature describes only the susceptibility far above the transition, and says little about the transition itself.", "The response is on a k-mesh of 810 points, with a smearing of 0.1 eV.", "A metal's distant couplings converge slowly. In our test on 142 metals of up to 16 atoms, by the force theorem, a k-mesh 1.5 times as fine, with the couplings faded out by 36 Å, changed the mean-field temperature by a median 1%. It changed those stiffnesses and magnon speeds that we would give as values by a median 3%, and one in ten by over 14%, and it reversed the order's stability against small turns in 9 of the metals.", "The remaining notes are on the crystal's structure and ground state.", "DFT often gives a metal weak moments that the real one lacks, so this one's may not be real."]}, "run_times": {"this_property": ["r²SCAN single point (6 atoms, 144 k-points, spin-polarised, light settings): 11 s on 4 vCPUs (AMD EPYC).", "r²SCAN single point with exchange couplings (6 atoms, 810 k-points, spin-polarised): 22 min on 8 vCPUs (Intel Xeon).", "UppASD, classical Heisenberg Monte Carlo temperature scan with the model's ground state (3 spins and 2,556 couplings per cell, supercells of some thousands of spins): 6.2 min on 4 vCPUs (AMD EPYC).", "Together these used 3.4 vCPU-hours."]}}